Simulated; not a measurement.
{"formula": "Y6Ga2Al", "space_group": "Immm", "property": "magnetic ground state among collinear orders", "method": {"name": "r²SCAN", "program": "dft", "known_error": "On metals with no moment on V to Ni or in an f shell in our tests, it told rightly whether a magnet has a net moment or is an antiferromagnet in 4 of 7, gave moments to 7 of 18 that have no magnetic order, and made weak magnets' moments several times too large. Its competing phases and elements may have used any of our builds. Put on one zero, their energies agreed within 0.13 meV per atom in nine of ten, but about one magnetic run in fifty ended in another state."}, "values": {"magnetic_order": "none", "kind_of_order_is_decided_in_this_method": true, "net_moment_μB_per_formula_unit": 0.0}, "structure": {"cell": {"a": 9.641, "b": 9.655, "c": 10.526}, "sites": [["Y", "8l", 0, 0.2001, 0.1786], ["Y", "8m", 0.3041, 0, 0.2405], ["Y", "8n", 0.321, 0.274, 0], ["Ga", "4e", 0.1527, 0, 0], ["Ga", "4i", 0, 0, 0.3804], ["Al", "2b", 0, 0.5, 0.5], ["Al", "2d", 0.5, 0, 0.5]], "relaxed_in": "r²SCAN", "starting_structure": "a calculated one from the Alexandria database"}, "ground_state": {"method": "r²SCAN", "program": "dft", "energy_above_hull_meV_per_atom": 0}, "notes_on_the_results": {"notes": ["No lower state came from starting with parallel spins."]}}